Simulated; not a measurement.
{"formula": "C20H14F4N4O2", "space_group": "P-1", "property": "electric field gradients and quadrupole couplings", "method": {"name": "r²SCAN+rVV10", "program": "dft", "known_error": "In our tests on 74 crystals, 83 quadrupole couplings of various elements lay typically 10% from the measured ones, and within 25% four times in five, though small ones can be far off."}, "notes": ["The gradients are for atoms at rest. Vzz is the tensor's principal value of largest size. A coupling is the size of eQVzz/h, for the isotope's tabulated quadrupole moment Q (Stone, IAEA, INDC(NDS)-0833, 2021). A site's number counts its element's sites in the structure's order.", "Our tests had no ²H, and no ¹⁴N in a molecule. Where water or a CH₃, NH₃ or NH₄ group turns, a measured coupling is an average, and can be far smaller.", "The remaining notes are on the crystal's structure and ground state.", "In a crystal of molecules, the gap in r²SCAN+rVV10 was typically 35 to 45% narrower than by G₀W₀ in our tests."], "caution": "Some of these results are doubtful; see the notes after them.", "values": {"sites": {"C1": {"Vzz_1e21_V_per_m2": 1.55, "asymmetry": 0.06}, "C2": {"Vzz_1e21_V_per_m2": 2.37, "asymmetry": 0.58}, "C3": {"Vzz_1e21_V_per_m2": 2.61, "asymmetry": 0.9}, "C4": {"Vzz_1e21_V_per_m2": 3.06, "asymmetry": 0.13}, "C5": {"Vzz_1e21_V_per_m2": 3.41, "asymmetry": 0.44}, "C6": {"Vzz_1e21_V_per_m2": 3.67, "asymmetry": 0.1}, "C7": {"Vzz_1e21_V_per_m2": 4.19, "asymmetry": 0.63}, "C8": {"Vzz_1e21_V_per_m2": 4.27, "asymmetry": 0.6}, "C9": {"Vzz_1e21_V_per_m2": 3.33, "asymmetry": 0.09}, "C10": {"Vzz_1e21_V_per_m2": 3.22, "asymmetry": 0.62}, "H1": {"Vzz_1e21_V_per_m2": 2.68, "asymmetry": 0.07, "isotope": "2H", "quadrupole_coupling_size_MHz": 0.185, "highest_NQR_line_MHz": 0.142}, "H2": {"Vzz_1e21_V_per_m2": 2.9, "asymmetry": 0.06, "isotope": "2H", "quadrupole_coupling_size_MHz": 0.201, "highest_NQR_line_MHz": 0.153}, "H3": {"Vzz_1e21_V_per_m2": 2.67, "asymmetry": 0.05, "isotope": "2H", "quadrupole_coupling_size_MHz": 0.184, "highest_NQR_line_MHz": 0.141}, "H4": {"Vzz_1e21_V_per_m2": 3.34, "asymmetry": 0.17, "isotope": "2H", "quadrupole_coupling_size_MHz": 0.231, "highest_NQR_line_MHz": 0.183}, "H5": {"Vzz_1e21_V_per_m2": 2.84, "asymmetry": 0.04, "isotope": "2H", "quadrupole_coupling_size_MHz": 0.196, "highest_NQR_line_MHz": 0.149}, "H6": {"Vzz_1e21_V_per_m2": 2.9, "asymmetry": 0.04, "isotope": "2H", "quadrupole_coupling_size_MHz": 0.2, "highest_NQR_line_MHz": 0.152}, "H7": {"Vzz_1e21_V_per_m2": 2.77, "asymmetry": 0.06, "isotope": "2H", "quadrupole_coupling_size_MHz": 0.192, "highest_NQR_line_MHz": 0.147}, "O": {"Vzz_1e21_V_per_m2": -14.6, "asymmetry": 0.29, "isotope": "17O", "quadrupole_coupling_size_MHz": 9.03, "highest_NQR_line_MHz": 2.66}, "N1": {"Vzz_1e21_V_per_m2": -7.89, "asymmetry": 0.41, "Vzz_axis": "at 90° to the line to its nearest atom, an H", "isotope": "14N", "quadrupole_coupling_size_MHz": 3.9, "highest_NQR_line_MHz": 3.33}, "N2": {"Vzz_1e21_V_per_m2": -9.76, "asymmetry": 0.32, "Vzz_axis": "at 58° to its shortest bond (to C)", "isotope": "14N", "quadrupole_coupling_size_MHz": 4.82, "highest_NQR_line_MHz": 4.0}, "F1": {"Vzz_1e21_V_per_m2": 28.2, "asymmetry": 0.14}, "F2": {"Vzz_1e21_V_per_m2": 28.1, "asymmetry": 0.15}}}, "structure": {"cell": {"a": 5.337, "b": 7.053, "c": 10.959, "alpha": 88.44, "beta": 85.87, "gamma": 78.34}, "sites": [["C", "2i", 0.0193, 0.1755, 0.4353], ["C", "2i", 0.0563, 0.7369, 0.9672], ["C", "2i", 0.0451, 0.3541, 0.3601], ["C", "2i", 0.0806, 0.1739, 0.7946], ["C", "2i", 0.1258, 0.6882, 0.8351], ["C", "2i", 0.1716, 0.7387, 0.1732], ["C", "2i", 0.1988, 0.8424, 0.4921], ["C", "2i", 0.216, 0.0131, 0.4297], ["C", "2i", 0.2433, 0.6976, 0.0511], ["C", "2i", 0.2523, 0.1336, 0.8861], ["H", "2i", 0.1257, 0.5333, 0.622], ["H", "2i", 0.1455, 0.1359, 0.701], ["H", "2i", 0.2143, 0.4059, 0.3843], ["H", "2i", 0.2559, 0.2843, 0.1889], ["H", "2i", 0.3128, 0.7022, 0.241], ["H", "2i", 0.4395, 0.6385, 0.0204], ["H", "2i", 0.4488, 0.0589, 0.8659], ["O", "2i", 0.3502, 0.6514, 0.792], ["N", "2i", 0.0767, 0.313, 0.2309], ["N", "2i", 0.1884, 0.1812, 0.0027], ["F", "2i", 0.3998, 0.6936, 0.4809], ["F", "2i", 0.4312, 1.0211, 0.3604]], "relaxed_in": "r²SCAN+rVV10", "starting_structure": "a measured one from the Crystallography Open Database"}, "ground_state": {"method": "r²SCAN+rVV10", "program": "dft", "energy_above_hull_meV_per_atom": 302, "magnetic_order": "none"}, "notes_on_the_results": {"notes": ["By Löwdin's projections, N1's p orbital along the axis of Vzz holds 1.61 electrons, and the two across it 1.23 each on average; N2's p orbital along the axis of Vzz holds 1.61 electrons, and the two across it 1.14 each on average. These counts move charge from anions to cations, so they compare only between sites with like neighbours, and to about 0.03 electron. In our tests such counts followed large changes of a gradient, but not always those of about 10%.", "Where the asymmetry is near 1, Vzz's sign and axis say little."]}, "run_times": {"this_property": ["r²SCAN+rVV10 single point with electric field gradients (44 atoms, 112 k-points): 17 s on 16 vCPUs (AMD EPYC).", "r²SCAN+rVV10 single point (44 atoms, 112 k-points): 24 s on 16 vCPUs (AMD EPYC).", "Together these used 11 vCPU-minutes."]}}